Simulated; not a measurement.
{"material": "amorphous As₃₈Ge₁₃Se₄₉", "nominal_atomic_percent": {"As": 38.0, "Ge": 13.0, "Se": 49.0}, "how_its_cells_were_made": "A learned potential (a NEP) cooled 6 melts of about 100 atoms (starting temperature 1200 K) at 0.7 K/ps, under 0.3 GPa, and another, PET-MAD, annealed them. VASP, in r²SCAN+rVV10 without spin, then relaxed each glass's atoms and volume at 0 K. The melts were cooled under a load, which was chosen to bring six trial glasses near their measured densities. So fast a quench leaves more disorder than a real glass has, and the composition may really crystallise or unmix.", "cell": "Number 3 of 6. One cell's values scatter about the glass's.", "atoms_in_the_cell": {"As": 38, "Ge": 13, "Se": 49}, "structure": {"method": "A learned potential's quench, last relaxed in r²SCAN+rVV10 by our DFT code.", "cubic_cell_side_angstrom": 14.326, "positions_angstrom": {"As": [[13.99, 7.45, 6.78], [0.01, 0.25, 13.57], [3.24, 13.41, 1.52], [4.62, 12.24, 14.08], [8.04, 13.5, 9.9], [10.63, 5.33, 13.97], [5.89, 2.93, 10.32], [4.19, 10.49, 9.27], [11.4, 13.3, 12.38], [7.38, 5.19, 2.78], [12.64, 4.36, 12.88], [7.31, 0.31, 7.82], [1.19, 12.63, 0.31], [1.5, 12.7, 7.47], [6.53, 7.02, 4.29], [5.05, 4.65, 2.0], [9.4, 9.28, 4.28], [2.1, 5.14, 13.53], [0.05, 6.66, 4.38], [3.97, 12.74, 8.21], [12.6, 9.82, 11.64], [11.19, 1.32, 3.08], [10.58, 12.56, 8.07], [2.72, 9.74, 14.18], [2.61, 2.67, 13.9], [2.52, 11.79, 12.76], [6.83, 6.28, 8.83], [4.96, 5.85, 5.75], [5.6, 5.34, 10.72], [9.17, 13.64, 6.26], [8.24, 2.98, 9.54], [9.1, 4.8, 10.98], [11.13, 1.02, 0.64], [0.56, 4.13, 2.58], [11.09, 7.86, 11.97], [5.2, 2.78, 7.95], [6.67, 4.58, 7.03], [12.6, 6.07, 11.02]], "Ge": [[3.34, 5.35, 9.8], [5.85, 13.4, 11.03], [5.45, 7.53, 13.84], [5.01, 7.44, 7.66], [1.72, 11.82, 4.39], [12.56, 0.47, 6.1], [11.11, 8.95, 8.39], [8.3, 12.29, 2.95], [7.63, 9.36, 0.9], [14.06, 3.68, 6.21], [7.41, 1.64, 2.53], [12.41, 3.49, 2.89], [0.23, 9.28, 2.51]], "Se": [[10.38, 1.38, 6.4], [1.92, 8.17, 3.77], [9.14, 1.11, 10.8], [8.5, 7.4, 5.59], [14.0, 11.48, 3.28], [10.6, 11.16, 11.69], [13.14, 9.79, 9.3], [9.62, 10.51, 7.34], [1.35, 1.6, 12.13], [7.98, 11.69, 0.64], [12.74, 7.89, 3.13], [1.72, 10.55, 6.41], [9.37, 8.26, 2.03], [11.15, 4.69, 9.71], [1.73, 13.97, 5.46], [0.41, 9.1, 0.14], [13.71, 13.2, 11.67], [7.94, 3.29, 4.16], [6.71, 13.97, 3.61], [11.6, 7.4, 6.65], [9.36, 3.49, 12.99], [5.63, 5.15, 14.01], [5.6, 9.75, 7.45], [5.71, 10.99, 11.05], [13.32, 0.49, 3.83], [3.56, 8.2, 12.51], [12.04, 4.31, 5.15], [9.66, 8.2, 10.12], [5.77, 13.17, 6.71], [5.23, 2.3, 1.77], [3.03, 3.74, 8.08], [7.55, 8.37, 13.04], [0.03, 5.33, 7.89], [10.48, 12.62, 3.61], [2.95, 7.48, 8.83], [5.43, 8.67, 1.59], [1.5, 4.88, 11.22], [1.33, 2.06, 1.53], [14.16, 5.53, 14.31], [3.9, 14.27, 9.96], [11.58, 13.01, 0.46], [10.79, 5.03, 1.99], [8.66, 0.95, 0.61], [5.51, 14.3, 13.2], [3.54, 11.43, 2.96], [7.33, 10.51, 4.23], [1.53, 3.39, 4.72], [13.91, 1.74, 7.59], [12.65, 12.53, 6.75]]}}, "density": {"method": "The volume that VASP's r²SCAN+rVV10 gave after the learned potential's quench.", "known_error": "It was about 4% under the measured density in 32 chalcogenide glasses and films.", "g_per_cm3": 4.33}, "thermal_conductivity": {"method": "Calculated by the harmonic theory of Allen and Feldman, in r²SCAN+rVV10 without spin, by our plane-wave PAW DFT code. That relaxed the cell's atoms again at its volume, to 0.003 eV/Å, and found its force constants by perturbation theory, at 300 eV and Γ. They were interpolated to 4×4×4 wavevectors, with the long-ranged forces of the Born charges. A mode's diffusivity sums its couplings to the others by the heat flux, and we gave that sum's delta function a Gaussian's standard deviation of 0.41 meV, which is four spacings of the lower half of the modes. The modes have Bose–Einstein statistics, and the structure is frozen at every temperature. Anharmonicity, the long free paths of sound waves, any electrons' heat and a film's interfaces are left out.", "known_error": "It usually reads low, and it failed its check on changes. For about 35 chalcogenide glasses and films at room temperature, it gave a median of about 0.75 of the measured value, and 0.6 to 1.15 for eight in ten. Most bulk selenides read about 0.7, as did Ge₂Sb₂Te₅, the best-measured film, while one laboratory's films and two Te-rich glasses mostly read high. It followed the changes among bulk Ge–Ga–Se glasses, but among like tellurides it did worse than assuming none. Other temperatures are unchecked, and many such glasses soften or crystallise below 600 K.", "at_300_k_w_per_m_k": 0.155, "along_x_y_and_z_at_300_k_w_per_m_k": [0.132, 0.187, 0.147], "by_temperature_w_per_m_k": {"100 K": 0.14, "150 K": 0.149, "200 K": 0.152, "250 K": 0.154, "300 K": 0.155, "400 K": 0.157, "500 K": 0.157, "600 K": 0.157}}, "dielectric_response": {"method": "Perturbation theory in r²SCAN+rVV10 by our DFT code, on one shifted k-point, with the ions' part from the harmonic modes at Γ. One soft mode can dominate that part in a cell.", "known_error": "These weren't checked against measurements, and defect levels in a quenched cell's gap can inflate them. In 99 chalcogenide cells the electronic constant was a median 6% above that of a method in VASP, and the static one 9%.", "electronic_dielectric_constant": 8.24, "static_dielectric_constant": 14.2, "mean_born_charges_e": {"As": 0.82, "Ge": 2.4, "Se": -1.27}}, "run_times": ["r²SCAN+rVV10 relaxation, perturbation theory with a field and Allen–Feldman sums in our DFT code (100 atoms): 1,128 s on 16 vCPUs (AMD EPYC)."]}